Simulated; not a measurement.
{"series": "Ions by the loss of Br from CFₙBr, in the gas", "what_changes": "the number of F ligands, n", "about": "These values are gathered from the members' own records, and the series may have further members that aren't given here. A pair of members is compared in the methods that have both. The methods disagree on it if two put it in opposite orders, each by more than any stated margin, and it's otherwise too close to tell if one is within that margin. Signs are counted likewise. A percentage is null where the mean size is within the margin. Agreement between methods doesn't show that they're right.", "quantities": [{"quantity": "the threshold at 0 K of dissociative attachment, with the electron on what is lost, in eV", "methods_and_checks": ["A threshold is the least energy that an electron has to bring for the parts at rest, with no barrier or resonance calculated, and a negative one means that the step gives out energy. Single points in PySCF, in a triple-zeta basis with diffuse functions (quadruple zeta for CCSD(T)), on ωB97X-D3(BJ) structures, with a shared spin–orbit shift and, unless the value is vertical, zero-point energy. A member may never have been made. Each ion has the lowest form that any start reached. Other isomers weren't searched for, and may lie lower. Thresholds of attachment aren't checked against measurements."], "members": [{"member": "e⁻ + CBr → C + Br⁻", "ωB97M-V": 0.08, "PBE0-D3(BJ)": 0.3, "r²SCAN-D4": 0.26, "B2GP-PLYP-D3(BJ)": 0.04, "CCSD(T)": 0.06}, {"member": "e⁻ + CFBr → CF + Br⁻", "ωB97M-V": -0.58, "PBE0-D3(BJ)": -0.5, "r²SCAN-D4": -0.48, "B2GP-PLYP-D3(BJ)": -0.66, "CCSD(T)": -0.61}, {"member": "e⁻ + CF2Br → CF2 + Br⁻", "ωB97M-V": -1.96, "PBE0-D3(BJ)": -1.53, "r²SCAN-D4": -1.5, "B2GP-PLYP-D3(BJ)": -1.8, "CCSD(T)": -1.95}, {"member": "e⁻ + CF3Br → CF3 + Br⁻", "ωB97M-V": -0.25, "PBE0-D3(BJ)": -0.35, "r²SCAN-D4": -0.42, "B2GP-PLYP-D3(BJ)": -0.38, "CCSD(T)": -0.3}], "agreement": {"margin": 0.05, "all methods": {"on_each_member's_sign": {"agree": 3, "disagree": 0, "too_close_to_tell": 1}, "on_each_pair's_order": {"agree": 6, "disagree": 0}}, "PBE0-D3(BJ) against ωB97M-V": {"on_each_member's_sign": {"agree": 4, "disagree": 0}, "on_each_pair's_order": {"agree": 6, "disagree": 0}, "mean_difference": 0.157, "mean_absolute_difference_as_percent_of_the_mean_size": 28.9, "mean_absolute_difference_in_changes_between_members_as_percent_of_their_mean_size": 26.8}, "r²SCAN-D4 against ωB97M-V": {"on_each_member's_sign": {"agree": 4, "disagree": 0}, "on_each_pair's_order": {"agree": 6, "disagree": 0}, "mean_difference": 0.142, "mean_absolute_difference_as_percent_of_the_mean_size": 31.7, "mean_absolute_difference_in_changes_between_members_as_percent_of_their_mean_size": 30.5}, "B2GP-PLYP-D3(BJ) against ωB97M-V": {"on_each_member's_sign": {"agree": 3, "disagree": 0, "too_close_to_tell": 1}, "on_each_pair's_order": {"agree": 6, "disagree": 0}, "mean_difference": -0.0225, "mean_absolute_difference_as_percent_of_the_mean_size": 14.3, "mean_absolute_difference_in_changes_between_members_as_percent_of_their_mean_size": 14.1}, "CCSD(T) against ωB97M-V": {"on_each_member's_sign": {"agree": 4, "disagree": 0}, "on_each_pair's_order": {"agree": 6, "disagree": 0}, "mean_difference": -0.0225, "mean_absolute_difference_as_percent_of_the_mean_size": 3.8, "mean_absolute_difference_in_changes_between_members_as_percent_of_their_mean_size": 2.9}}}, {"quantity": "the threshold at 0 K of dissociative ionisation, in eV", "methods_and_checks": ["A threshold is the least energy that an electron has to bring for the parts at rest, with no barrier or resonance calculated, and a negative one means that the step gives out energy. Single points in PySCF, in a triple-zeta basis with diffuse functions (quadruple zeta for CCSD(T)), on ωB97X-D3(BJ) structures, with a shared spin–orbit shift and, unless the value is vertical, zero-point energy. A member may never have been made. Each ion has the lowest form that any start reached. Other isomers weren't searched for, and may lie lower. The check that follows covers only the members that are marked as within it. On 16 measured thresholds of dissociative ionisation (of halomethanes, three hydrides and three carbonyls), ωB97M-V is off by a mean of 0.25 eV (2.1%), which passes the limit of 3% that was set beforehand, as do its trends."], "members": [{"member": "e⁻ + CBr → C⁺ + Br + 2 e⁻", "ωB97M-V": 14.62, "PBE0-D3(BJ)": 15.08, "r²SCAN-D4": 15.26, "B2GP-PLYP-D3(BJ)": 14.6, "CCSD(T)": 14.52}, {"member": "e⁻ + CFBr → CF⁺ + Br + 2 e⁻", "note": "It's within the check.", "ωB97M-V": 11.75, "PBE0-D3(BJ)": 12.15, "r²SCAN-D4": 12.29, "B2GP-PLYP-D3(BJ)": 11.81, "CCSD(T)": 11.72}, {"member": "e⁻ + CF2Br → CF2⁺ + Br + 2 e⁻", "ωB97M-V": 12.66, "PBE0-D3(BJ)": 12.85, "r²SCAN-D4": 12.85, "B2GP-PLYP-D3(BJ)": 12.68, "CCSD(T)": 12.71}, {"member": "e⁻ + CF3Br → CF3⁺ + Br + 2 e⁻", "note": "It's within the check.", "ωB97M-V": 11.89, "PBE0-D3(BJ)": 12.0, "r²SCAN-D4": 12.03, "B2GP-PLYP-D3(BJ)": 11.92, "CCSD(T)": 11.99}], "agreement": {"margin": 0.05, "all methods": {"on_each_member's_sign": {"agree": 4, "disagree": 0}, "on_each_pair's_order": {"agree": 5, "disagree": 1}}, "PBE0-D3(BJ) against ωB97M-V": {"on_each_member's_sign": {"agree": 4, "disagree": 0}, "on_each_pair's_order": {"agree": 5, "disagree": 1}, "mean_difference": 0.29, "mean_absolute_difference_as_percent_of_the_mean_size": 2.3, "mean_absolute_difference_in_changes_between_members_as_percent_of_their_mean_size": 13.4}, "r²SCAN-D4 against ωB97M-V": {"on_each_member's_sign": {"agree": 4, "disagree": 0}, "on_each_pair's_order": {"agree": 5, "disagree": 1}, "mean_difference": 0.377, "mean_absolute_difference_as_percent_of_the_mean_size": 3.0, "mean_absolute_difference_in_changes_between_members_as_percent_of_their_mean_size": 19.7}, "B2GP-PLYP-D3(BJ) against ωB97M-V": {"on_each_member's_sign": {"agree": 4, "disagree": 0}, "on_each_pair's_order": {"agree": 6, "disagree": 0}, "mean_difference": 0.0225, "mean_absolute_difference_as_percent_of_the_mean_size": 0.3, "mean_absolute_difference_in_changes_between_members_as_percent_of_their_mean_size": 2.7}, "CCSD(T) against ωB97M-V": {"on_each_member's_sign": {"agree": 4, "disagree": 0}, "on_each_pair's_order": {"agree": 6, "disagree": 0}, "mean_difference": 0.005, "mean_absolute_difference_as_percent_of_the_mean_size": 0.5, "mean_absolute_difference_in_changes_between_members_as_percent_of_their_mean_size": 7.2}}}, {"quantity": "the threshold at 0 K of dissociative attachment, with the electron on what remains, in eV", "methods_and_checks": ["A threshold is the least energy that an electron has to bring for the parts at rest, with no barrier or resonance calculated, and a negative one means that the step gives out energy. Single points in PySCF, in a triple-zeta basis with diffuse functions (quadruple zeta for CCSD(T)), on ωB97X-D3(BJ) structures, with a shared spin–orbit shift and, unless the value is vertical, zero-point energy. A member may never have been made. Each ion has the lowest form that any start reached. Other isomers weren't searched for, and may lie lower. Thresholds of attachment aren't checked against measurements."], "members": [{"member": "e⁻ + CBr → C⁻ + Br", "ωB97M-V": 1.99, "PBE0-D3(BJ)": 2.16, "r²SCAN-D4": 2.11, "B2GP-PLYP-D3(BJ)": 2.1, "CCSD(T)": 2.08}, {"member": "e⁻ + CFBr → CF⁻ + Br", "ωB97M-V": 2.2, "PBE0-D3(BJ)": 2.18, "r²SCAN-D4": 2.14, "B2GP-PLYP-D3(BJ)": 2.13, "CCSD(T)": 2.23}, {"member": "e⁻ + CF2Br → CF2⁻ + Br", "ωB97M-V": 1.11, "PBE0-D3(BJ)": 1.41, "r²SCAN-D4": 1.4, "B2GP-PLYP-D3(BJ)": 1.19, "CCSD(T)": 1.17}, {"member": "e⁻ + CF3Br → CF3⁻ + Br", "ωB97M-V": 1.15, "PBE0-D3(BJ)": 1.42, "r²SCAN-D4": 1.4, "B2GP-PLYP-D3(BJ)": 1.19, "CCSD(T)": 1.19}], "agreement": {"margin": 0.05, "all methods": {"on_each_member's_sign": {"agree": 4, "disagree": 0}, "on_each_pair's_order": {"agree": 4, "disagree": 0, "too_close_to_tell": 2}}, "PBE0-D3(BJ) against ωB97M-V": {"on_each_member's_sign": {"agree": 4, "disagree": 0}, "on_each_pair's_order": {"agree": 4, "disagree": 0, "too_close_to_tell": 2}, "mean_difference": 0.18, "mean_absolute_difference_as_percent_of_the_mean_size": 11.8, "mean_absolute_difference_in_changes_between_members_as_percent_of_their_mean_size": 25.8}, "r²SCAN-D4 against ωB97M-V": {"on_each_member's_sign": {"agree": 4, "disagree": 0}, "on_each_pair's_order": {"agree": 4, "disagree": 0, "too_close_to_tell": 2}, "mean_difference": 0.15, "mean_absolute_difference_as_percent_of_the_mean_size": 11.2, "mean_absolute_difference_in_changes_between_members_as_percent_of_their_mean_size": 28.7}, "B2GP-PLYP-D3(BJ) against ωB97M-V": {"on_each_member's_sign": {"agree": 4, "disagree": 0}, "on_each_pair's_order": {"agree": 4, "disagree": 0, "too_close_to_tell": 2}, "mean_difference": 0.04, "mean_absolute_difference_as_percent_of_the_mean_size": 4.7, "mean_absolute_difference_in_changes_between_members_as_percent_of_their_mean_size": 14.1}, "CCSD(T) against ωB97M-V": {"on_each_member's_sign": {"agree": 4, "disagree": 0}, "on_each_pair's_order": {"agree": 5, "disagree": 0, "too_close_to_tell": 1}, "mean_difference": 0.055, "mean_absolute_difference_as_percent_of_the_mean_size": 3.4, "mean_absolute_difference_in_changes_between_members_as_percent_of_their_mean_size": 4.9}}}]}